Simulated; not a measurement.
{"formula": "Rb3YSc2Te6", "space_group": "C2/m", "property": "effective masses", "method": {"name": "r²SCAN+rVV10 without spin–orbit coupling or phonons, as the bare bands' conductivity masses, averaged over each edge's carriers at 300 K", "program": "The DFT code and BoltzTraP2 26.3.1", "known_error": "In our tests against HSE06 with spin–orbit coupling, r²SCAN's mean masses were 8% off for the electrons of 12 semiconductors and 13% off for the holes of nine, which were mostly too light."}, "notes": ["A carrier's mass is the harmonic mean over directions.", "The distance to the next band is the least at one k-point, among the states within 0.1 eV of the edge.", "Spin–orbit coupling on its heavy atoms can change the masses markedly.", "Coordinates of k are in the reciprocal axes of the conventional cell.", "The remaining notes are on the crystal's structure and ground state.", "The gap in r²SCAN+rVV10 is typically 20 to 30% too narrow, by our tests.", "With spin–orbit coupling a gap in r²SCAN+rVV10 is usually too narrow, so it needn't be nearer the real one than the gap without."], "values": {"electron_mass_mₑ": 0.66, "electron_masses_by_direction_mₑ": {"at 2° from the normal to the ab plane": 1.0, "across that direction": 0.56}, "electron_density_of_states_mass_mₑ": 1.7, "effective_density_of_conduction_states_at_300_K_per_cm3": 5.6e+19, "conduction_bottom_at": "zone-boundary point k = (0, 1, 0)", "distance_to_the_next_conduction_band_eV": 0.14, "hole_mass_mₑ": 0.48, "hole_masses_by_direction_mₑ": {"along a": 0.34, "along b": 0.34, "normal to the ab plane": 2.9}, "hole_density_of_states_mass_mₑ": 0.97, "effective_density_of_valence_states_at_300_K_per_cm3": 2.4e+19, "valence_top_at": "Γ", "distance_to_the_next_valence_band_eV": 0.0}, "structure": {"cell": {"a": 7.563, "b": 13.097, "c": 8.775, "beta": 106.71}, "sites": [["Rb", "2a", 0, 0, 0], ["Rb", "4g", 0, 0.3374, 0], ["Y", "2d", 0, 0.5, 0.5], ["Sc", "4h", 0, 0.1672, 0.5], ["Te", "4i", 0.2196, 0, 0.6937], ["Te", "8j", 0.2376, 0.3276, 0.6955]], "relaxed_in": "r²SCAN+rVV10", "starting_structure": "a calculated one from the Alexandria database"}, "ground_state": {"method": "r²SCAN+rVV10", "program": "dft", "energy_above_hull_meV_per_atom": 5, "magnetic_order": "none"}, "notes_on_the_results": {"notes": ["Two bands meet at the valence top, to within 5 meV."]}, "run_times": {"this_property": ["r²SCAN+rVV10 single point with band energies, 6 runs (12 atoms, 3×3×3 k-mesh): from 13 s (bands at 52 k-points) to 28 s (bands at 320 k-points) on 16 vCPUs, summing to 2.0 min.", "BoltzTraP2, band interpolation and Boltzmann transport (12 atoms, 6 bands, 647 irreducible k-points): 31 s on 4 vCPUs (AMD EPYC).", "Together these used 35 vCPU-minutes."]}}